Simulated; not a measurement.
{"formula": "Pb4GaSb3O13", "space_group": "R3m", "property": "orbital make-up of the electronic states", "method": {"name": "r²SCAN, with Löwdin's projections of the states", "program": "our DFT code", "known_error": "In our tests on 61 crystals, our DFT code and VASP agreed within 0.05 eV on a centre and 1 point on a share nine times in ten, but another choice of orbitals often changes a share by 10 to 60% of itself, and typically moves a centre by 0.1 eV, or by 0.3 for an early metal's d and 0.7 for a metal's p."}, "notes": ["Our DFT code projects the states on free atoms' orbitals, made orthogonal by Löwdin's method, and our own script averages over energy, so counts and shares are approximate.", "A shell's centre is the mean energy of the middle 80% of its filled states, over all its element's atoms, and its marks are the means around their 10% and 90% points. Its count includes its share of the bonds, so a formally empty shell has one too.", "What a shell has below the lowest energy that is counted, as in the 2s bands of N, O and F, is left out, so its count can be short.", "Energies are from the valence-band top, and states are counted down to −12 eV, or −17 for Pb 6s, Ga 4s and Sb 5s. A shell may have gaps between its marks, so its centre is a mean and needn't be a level. Weight in a distant band can pull a mark far out, and the centre too.", "The shares of the highest filled and the lowest empty state are means over any states that are degenerate with them. Those within 0.3 eV can differ, since a flatter band nearby can outweigh that state.", "The rest of the states lies in shells that aren't named, such as most elements' outer s, or in no orbital, as between the atoms.", "These states are calculated without spin–orbit coupling, which would split Pb 6p and Sb 5p.", "The remaining notes are on the crystal's structure and ground state.", "The gap in r²SCAN is typically 20 to 30% too narrow, by our tests.", "With spin–orbit coupling a gap in r²SCAN is usually too narrow, so it needn't be nearer the real one than the gap without."], "values": {"filled_shells": {"Pb 6s": {"electrons_per_atom": 1.8, "centre_eV": -5.44, "lower_mark_eV": -7.7, "upper_mark_eV": -0.3}, "Pb 6p": {"electrons_per_atom": 1.0, "centre_eV": -3.11, "lower_mark_eV": -5.7, "upper_mark_eV": -1.2}, "Ga 4s": {"electrons_per_atom": 0.5, "centre_eV": -5.81, "lower_mark_eV": -8.1, "upper_mark_eV": -3.6}, "Ga 4p": {"electrons_per_atom": 0.8, "centre_eV": -3.83, "lower_mark_eV": -6.4, "upper_mark_eV": -2.0}, "Sb 5s": {"electrons_per_atom": 0.7, "centre_eV": -8.51, "lower_mark_eV": -9.5, "upper_mark_eV": -5.1}, "Sb 5p": {"electrons_per_atom": 1.1, "centre_eV": -5.1, "lower_mark_eV": -7.2, "upper_mark_eV": -2.9}, "O 2p": {"electrons_per_atom": 5.0, "centre_eV": -2.72, "lower_mark_eV": -6.3, "upper_mark_eV": -0.7}}, "shares_within_0.3_eV_of_the_valence_band_top_percent": {"O 2p": 71, "Pb 6s": 24, "Pb 6p": 4, "the rest": 2}, "shares_within_0.3_eV_of_the_conduction_band_bottom_percent": {"Pb 6p": 62, "O 2p": 7, "Sb 5s": 7, "Pb 6s": 4, "Ga 4s": 2, "Sb 5p": 2, "the rest": 16}, "shares_of_the_highest_filled_state_percent": {"O 2p": 70, "Pb 6s": 25, "Pb 6p": 3, "the rest": 2}, "shares_of_the_lowest_empty_state_percent": {"Pb 6p": 64, "Sb 5s": 8, "O 2p": 4, "Pb 6s": 2, "Ga 4s": 2, "Sb 5p": 2, "the rest": 18}}, "structure": {"cell": {"a": 7.444, "c": 17.982}, "sites": [["Pb", "3a", 0, 0, 0], ["Pb", "9b", 0.1643, 0.8357, 0.8365], ["Ga", "3a", 0, 0, 0.5018], ["Sb", "9b", 0.1662, 0.8338, 0.336], ["O", "3a", 0, 0, 0.1261], ["O", "9b", 0.1306, 0.8694, 0.4415], ["O", "9b", 0.132, 0.868, 0.6928], ["O", "9b", 0.2007, 0.7993, 0.2296], ["O", "9b", 0.203, 0.797, 0.9801]], "relaxed_in": "r²SCAN", "starting_structure": "a calculated one from the Materials Project"}, "ground_state": {"method": "r²SCAN", "program": "our DFT code", "energy_above_hull_meV_per_atom": 0, "magnetic_order": "none"}, "run_times": {"this_property": ["Our DFT code, r²SCAN single point with density of states (21 atoms, 4×4×4 k-mesh, 9×9×9 k-mesh for the density of states): 30 s on 16 vCPUs (AMD EPYC)."]}}